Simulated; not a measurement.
{"formula": "NbSbO5", "space_group": "C2/c", "property": "electronic permittivity and Born charges", "method": {"name": "HSE06 perturbation theory, with the ions held, on the structure from r²SCAN", "program": "dft", "known_error": "In our tests of HSE06 on 19 crystals without moments, the electronic permittivity was typically 2% from the measured one, and at worst 35% too low."}, "notes": ["Those differ slightly, which adds to the error of any difference between the runs, and can by itself fail a check.", "The indices and the reflectance, at normal incidence, hold well below the gap and above the vibrations, and the polarisability is by Clausius and Mossotti's relation. A single permittivity is a mean over directions, and the single index and the reflectance follow from the mean electronic permittivity. The principal indices are listed lowest first, and the birefringence is their spread.", "Tensors have x along a and y in the plane of a and b, and a Born tensor is that of the atom at its site's listed position, with a row for each direction of the field. An element's sites are numbered in the structure's order.", "The structure's stability wasn't tested in HSE06.", "The values leave out spin–orbit coupling.", "The remaining notes are on the crystal's structure and ground state.", "The gap in r²SCAN is typically 20 to 30% too narrow, by our tests."], "caution": "Some of these results are doubtful; see the notes after them.", "values": {"electronic_permittivity": 4.54, "refractive_index": 2.13, "principal_refractive_indices": [2.048, 2.094, 2.246], "birefringence": 0.198, "reflectance_below_the_gap": 0.13, "electronic_polarisability_Å3_per_formula_unit": 11.1, "electronic_permittivity_tensor": [[4.89, 0, 0.33], [0, 4.38, 0], [0.33, 0, 4.35]], "born_charges_e": [{"site": "Nb", "mean": 6.66, "tensor": [[7.48, 0, 0.38], [0, 5.81, 0], [0.56, 0, 6.68]]}, {"site": "Sb", "mean": 6.11, "tensor": [[6.69, -0.35, 0.93], [-0.02, 6.25, 0.63], [0.76, -0.21, 5.39]]}, {"site": "O1", "mean": -2.45, "tensor": [[-1.77, 0, 0.4], [0, -3.05, 0], [0.45, 0, -2.52]]}, {"site": "O2", "mean": -2.52, "tensor": [[-1.57, -0.52, 0.69], [-0.27, -3.2, 0.72], [0.67, 1.05, -2.78]]}, {"site": "O3", "mean": -2.65, "tensor": [[-4.63, -0.12, -1.55], [0.17, -1.31, 0.1], [-1.56, -0.13, -2.0]]}]}, "structure": {"cell": {"a": 8.438, "b": 6.194, "c": 7.24, "beta": 115.18}, "sites": [["Nb", "4e", 0, 0.4706, 0.25], ["Sb", "4a", 0, 0, 0], ["O", "4e", 0, 0.1238, 0.25], ["O", "8f", 0.0139, 0.3111, 0.9551], ["O", "8f", 0.2472, 0.4673, 0.3657]], "relaxed_in": "r²SCAN", "starting_structure": "a calculated one from the Alexandria database"}, "ground_state": {"method": "r²SCAN", "program": "dft", "energy_above_hull_meV_per_atom": 23, "magnetic_order": "none"}, "notes_on_the_results": {"notes": ["The field's k-mesh was a little too coarse. So HSE06's response is corrected by two thirds of the change that r²SCAN shows from that mesh to a converged one, since HSE06's electronic permittivity changed by about that share in our tests. Uncorrected, the mean electronic permittivity is 4.47.", "The remaining notes are on the crystal's structure and ground state.", "The crystal lies 23 meV per atom above another structure of this formula, one from our own calculations in space group P-1."]}, "run_times": {"this_property": ["HSE06 single point (14 atoms, 16 k-points): 7 s on 16 vCPUs (AMD EPYC).", "HSE06 DFPT permittivity and Born charges with their ground state (14 atoms, 16 k-points): 3.2 min on 16 vCPUs (Intel Xeon).", "r²SCAN DFPT permittivity and Born charges with their ground state (14 atoms, 16 k-points): 1.8 min on 4 vCPUs (Intel Xeon).", "r²SCAN DFPT permittivity and Born charges with their ground state (14 atoms, 60 k-points, further k-points of its own for the field's response): 42 s on 4 vCPUs (Intel Xeon Platinum 8488C).", "Together these used 63 vCPU-minutes."]}}